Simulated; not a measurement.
{"formula": "BPO4", "space_group": "I-4", "property": "Seebeck coefficient against doping and temperature", "of": {"carriers": "electrons"}, "method": {"name": "Boltzmann equation at a constant relaxation time, on r²SCAN's bands with spin–orbit coupling", "program": "The DFT code and BoltzTraP2 26.3.1"}, "notes": ["BoltzTraP2 interpolated the bands from 226 k-points that symmetry leaves distinct, and misses further points near the edges by about 1 meV.", "Each mass is that of one parabolic band with as many electrons and the same conductivity or Seebeck coefficient.", "The values without an axis are for grains of all orientations side by side.", "While one sign of carrier conducts, the coefficient depends on how the relaxation time changes with energy, and not on its length. The second set of values has scattering in proportion to the density of states, which in doped crystals missed measurements by more, nearly always falling short, and sometimes had the wrong sign.", "The highest power factor is sought among the dopings of 10¹⁷ to 10²¹ per cm³ that give the coefficient the carriers' own sign, and leave the Fermi level within 0.5 eV of the gap.", "Doping only moves the Fermi level in the static crystal's bands, which is crude at 10²¹ per cm³. Phonon drag and polarons are left out, and whether the crystal can be so doped or so heated isn't calculated.", "The remaining notes are on the crystal's structure and ground state.", "The gap in r²SCAN is typically 20 to 30% too narrow, by our tests."], "caution": "Some of these results are doubtful; see the notes after them.", "structure": {"cell": {"a": 4.351, "c": 6.66}, "sites": [["B", "2a", 0, 0, 0], ["P", "2c", 0, 0.5, 0.25], ["O", "8g", 0.1387, 0.2414, 0.1231]], "relaxed_in": "r²SCAN", "starting_structure": "a measured one from the Crystallography Open Database"}, "values": {"net_doping_per_cm3": [1e+18, 1e+19, 1e+20, 1e+21], "seebeck_coefficient_microvolt_per_K": {"300 K": [-419, -227, -76, null], "600 K": [-509, -313, -136, null], "900 K": [-562, -365, -179, null]}, "seebeck_coefficient_with_scattering_by_density_of_states_microvolt_per_K": {"300 K": [-369, -183, -50, null], "600 K": [-460, -266, -98, null], "900 K": [-512, -316, -135, null]}, "seebeck_coefficient_by_axis_microvolt_per_K": {"a": {"300 K": [-419, -227, -76, null], "600 K": [-509, -313, -135, null], "900 K": [-562, -365, -179, null]}, "c": {"300 K": [-419, -227, -76, null], "600 K": [-509, -313, -136, null], "900 K": [-563, -366, -180, null]}}, "conductivity_over_relaxation_time_1e18_per_ohm_m_s": {"300 K": [0.05, 0.49, 4.8, null], "600 K": [0.048, 0.48, 4.7, null], "900 K": [0.047, 0.47, 4.6, null]}, "conductivity_over_relaxation_time_by_axis_1e18_per_ohm_m_s": {"a": {"300 K": [0.05, 0.49, 4.8, null], "600 K": [0.048, 0.48, 4.7, null], "900 K": [0.047, 0.47, 4.6, null]}, "c": {"300 K": [0.049, 0.49, 4.7, null], "600 K": [0.048, 0.48, 4.7, null], "900 K": [0.047, 0.47, 4.6, null]}}, "fermi_level_above_the_conduction_band_bottom_eV": {"300 K": [-0.06, 0.01, 0.13, null], "600 K": [-0.18, -0.05, 0.12, null], "900 K": [-0.31, -0.13, 0.09, null]}, "conductivity_mass_in_electron_masses": {"300 K": [0.57, 0.57, 0.59, null], "600 K": [0.58, 0.59, 0.6, null], "900 K": [0.6, 0.6, 0.61, null]}, "seebeck_mass_in_electron_masses": {"300 K": [0.56, 0.56, 0.57, null], "600 K": [0.56, 0.57, 0.57, null], "900 K": [0.57, 0.57, 0.57, null]}, "highest_power_factor_over_relaxation_time_1e10_W_per_m_K2_s": {"300 K": 3.1, "600 K": 8.6, "900 K": 15}, "doping_at_that_power_factor_per_cm3": {"300 K": 4e+19, "600 K": 1e+20, "900 K": 2e+20}, "seebeck_coefficient_at_that_power_factor_microvolt_per_K": {"300 K": -129, "600 K": -136, "900 K": -136}, "gap_of_these_bands_eV": 8.26}, "ground_state": {"method": "r²SCAN", "program": "dft", "energy_above_hull_meV_per_atom": 0, "magnetic_order": "none"}, "notes_on_the_results": {"notes": ["The bands have a gap of 8.26 eV, against a gap of 8.26 eV without spin–orbit coupling.", "Within 0.3 eV of their bottom, the conduction bands have minima at Γ (one valley).", "A null Seebeck coefficient at one doping is where the Fermi level would lie over 0.5 eV beyond the gap, which wasn't calculated."], "on_the_method": {"known_error": "In our only tests with gaps over 1 eV in r²SCAN, on three oxides and TiCoSb, whose gaps reach 2.2 eV, it fell short of all 14 measured coefficients, typically by a third."}}, "run_times": {"this_property": ["r²SCAN+SOC single point with band energies, 2 runs (6 atoms, 144 k-points): 5 s (bands at 87 k-points) and 8 s (bands at 155 k-points) on 16 vCPUs (AMD EPYC).", "r²SCAN+SOC single point with band energies (6 atoms, 144 k-points, bands at 24 k-points): 8 s on 4 vCPUs (AMD EPYC).", "BoltzTraP2, band interpolation and Boltzmann transport (6 atoms, 12 bands, 226 irreducible k-points): 13 s on 4 vCPUs (AMD EPYC).", "BoltzTraP2, band interpolation and search for valleys (6 atoms, 12 bands, 226 irreducible k-points): 4 s on 4 vCPUs (AMD EPYC).", "Together these used 5.1 vCPU-minutes."]}}